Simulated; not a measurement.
{"material": "amorphous Sn₃₉Ga₃₇In₂₄ oxide", "nominal_atomic_percent": {"Ga": 13.73, "In": 8.91, "O": 62.89, "Sn": 14.47}, "how_its_cells_were_made": "The learned potential PET-MAD-S 1.6 cooled 6 melts of about 98 atoms (starting temperature 3200 to 4300 K) at 71 to 94 K/ps, with its pressure corrected to DFT's, to 45% of their starting temperature, and then to 300 K in a few ps. VASP, in r²SCAN+rVV10 without spin, then relaxed each glass's atoms and volume at 0 K. Springs kept the hot anions from pairing. So fast a quench leaves more disorder than a real glass has, and the composition may really crystallise or unmix.", "cells": 6, "density": {"method": "The volume that VASP's r²SCAN+rVV10 gave after the learned potential's quench.", "known_error": "It was 4% from the measured density (root mean square) in 45 oxide glasses and dense films.", "g_per_cm3": 6.33}, "thermal_conductivity": {"method": "Calculated by the harmonic theory of Allen and Feldman, in r²SCAN+rVV10 without spin, by our plane-wave PAW DFT code. That relaxed each cell's atoms again at its volume, to 0.003 eV/Å, and found its force constants by perturbation theory, at 500 eV and Γ. They were interpolated to 4×4×4 wavevectors, with the long-ranged forces of the Born charges. A mode's diffusivity sums its couplings to the others by the heat flux, and we gave that sum's delta function a Gaussian's standard deviation of 1.1 meV, which is four spacings of the lower half of the modes. The modes have Bose–Einstein statistics, and the structure is frozen at every temperature. Anharmonicity, the long free paths of sound waves, any electrons' heat and a film's interfaces are left out.", "known_error": "It usually reads low, and it failed its check on films. For about 55 bulk oxide glasses at room temperature, it gave a median 0.8 of the measured value, and 0.65 to 1.1 for eight in ten. About a quarter of those were measured as diffusivities, which we multiplied by our own heat capacities. For 19 oxide and nitride films the median was 0.8 too, but that range was 0.5 to 1.6, and it predicted the changes between one laboratory's films no better than assuming none. In–Zn and In–Ga–Zn oxides read 0.45 to 0.75, and no oxide of Hf or Zr could be checked. Other temperatures are nearly unchecked, and the cold values can be much lower still, as Si₃N₄'s was at 100 K.", "numerical_tests": "In tests on three to fourteen oxide cells each, other k-points, a higher cutoff or HSE06 moved the value at 300 K by under 2%. Twice the atoms moved Al₂O₃'s by 2%, and SiO₂'s by −1 ± 8%. VASP's force constants, with our own sum, agreed within 3% in two cells.", "cautions": ["Some of these results are doubtful; see the notes after them."], "at_300_k_w_per_m_k": 0.844, "its_standard_error_over_the_cells": 0.01, "by_cell_at_300_k_w_per_m_k": {"1": 0.84, "2": 0.845, "3": 0.797, "4": 0.855, "5": 0.876, "6": 0.853}, "thermal_diffusivity_at_300_k_mm2_per_s": 0.332, "by_temperature_w_per_m_k": {"100 K": 0.457, "150 K": 0.611, "200 K": 0.718, "250 K": 0.792, "300 K": 0.844, "400 K": 0.909, "500 K": 0.944, "600 K": 0.965}, "notes_on_the_results": {"cautions": ["In cell 5, halving or doubling the Gaussian changes the value at 100 K by 10%."]}}, "minimum_thermal_conductivity": {"method": "Cahill and Pohl's formula, for comparison, with the speeds of sound from Voigt's averages of VASP's r²SCAN+rVV10 elastic constants. For those a learned potential proposed how the ions follow a strain.", "known_error": "For about 75 oxides and nitrides, the value at 300 K was a median 1.0 times the measured one, and 0.7 to 1.6 for eight in ten. Such cells' Young's moduli average about a fifth under the measured ones, so the speeds are probably a tenth low.", "longitudinal_and_transverse_speeds_km_per_s": [5.35, 2.75], "at_300_k_w_per_m_k": 0.99, "at_high_temperature_w_per_m_k": 1.1}, "thermodynamics": {"method": "Our harmonic sums over the same r²SCAN+rVV10 modes of our DFT code, at constant volume.", "known_error": "They weren't checked against measurements. They leave out anharmonicity, expansion, the glass transition and the configurational entropy.", "heat_capacity_j_per_g_k": {"100 K": 0.17, "150 K": 0.253, "200 K": 0.317, "250 K": 0.366, "300 K": 0.402, "400 K": 0.447, "500 K": 0.473, "600 K": 0.489}, "vibrational_entropy_at_300_k_j_per_k_and_mole_of_atoms": 20.0, "zero_point_energy_mev_per_atom": 67.7}, "vibrations": {"method": "Our sums over the same harmonic r²SCAN+rVV10 modes and Allen–Feldman diffusivities of our DFT code, with the cells pooled. A participation ratio is 1 where all atoms share a mode's energy equally.", "known_error": "They weren't checked against measurements. In four cells of various glasses, VASP's wavenumbers agreed within about 5 cm⁻¹ (root mean square). So small a cell describes the lowest band poorly, and overstates a localised mode's participation ratio.", "columns": ["per cent of the modes", "their mean diffusivity in mm²/s", "per cent of the conductivity at 300 K", "their mean participation ratio at Γ", "per cent of the infrared intensity at Γ, by the Born charges of every cell"], "by_wavenumber_per_cm": {"0 to 50": [1.4, 1.055, 5.7, 0.14, 0.1], "50 to 100": [7.3, 0.518, 14.8, 0.27, 1.0], "100 to 150": [10.5, 0.443, 17.8, 0.32, 2.2], "150 to 200": [9.9, 0.395, 14.6, 0.39, 4.3], "200 to 250": [9.5, 0.346, 11.8, 0.4, 7.0], "250 to 300": [8.3, 0.273, 7.8, 0.41, 7.9], "300 to 350": [6.7, 0.228, 4.9, 0.34, 8.0], "350 to 400": [5.6, 0.201, 3.5, 0.29, 8.9], "400 to 450": [5.5, 0.23, 3.6, 0.26, 12.0], "450 to 500": [5.7, 0.247, 3.7, 0.26, 11.6], "500 to 550": [5.6, 0.242, 3.3, 0.25, 10.4], "550 to 600": [6.0, 0.243, 3.2, 0.24, 9.6], "600 to 650": [5.3, 0.234, 2.5, 0.23, 6.6], "650 to 700": [4.9, 0.203, 1.8, 0.19, 4.6], "700 to 750": [4.2, 0.133, 0.9, 0.12, 3.2], "750 to 800": [2.7, 0.065, 0.2, 0.06, 1.7], "800 to 850": [1.0, 0.02, 0.0, 0.03, 0.8], "850 to 900": [0.2, 0.017, 0.0, 0.02, 0.2]}}, "dielectric_response": {"method": "Perturbation theory in r²SCAN+rVV10 by our DFT code, on a shifted 2×2×2 mesh, with the ions' part from the harmonic modes at Γ. One soft mode can dominate that part in a cell, so these are medians over every cell.", "known_error": "These weren't themselves checked against measurements. In 356 oxide cells both constants were a median 2% above those of a method in VASP, whose static constant erred by about 25% against measured oxides. That one was 1.6 to 1.8 times too high for five of nine films with much La or Zr, and only 0.4 to 0.6 of the four highest measured constants, those of Nb₂O₅, SrTa₂O₆, LaLuO₃ and a bismuth borate.", "electronic_dielectric_constant": 4.18, "static_dielectric_constant": 14.5, "mean_born_charges_e": {"Ga": 3.08, "In": 3.33, "O": -2.08, "Sn": 4.03}}, "run_times": ["r²SCAN+rVV10 relaxation, perturbation theory with a field and Allen–Feldman sums in our DFT code, 6 runs (97 to 100 atoms): 439 to 632 s each on 16 vCPUs (AMD EPYC)."]}